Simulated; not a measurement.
{"series": "F atoms in place of O in amorphous InGaZnO₄", "what_changes": "its density, by the room that its melt was given", "about": "These values are gathered from the members' own records, and the series may have further members that aren't given here. A pair of members is compared in the methods that have both. The methods disagree on it if two put it in opposite orders, each by more than any stated margin, and it's otherwise too close to tell if one is within that margin. Signs are counted likewise. A percentage is null where the mean size is within the margin. Agreement between methods doesn't show that they're right.", "quantities": [{"quantity": "the mean over sites of the barrier of the lowest hop found at charge +1 (F moves to another place), in eV", "methods_and_checks": ["Plane-wave PAW DFT in our DFT code, in periodic amorphous cells of about 72 metal atoms that a learned potential quenched and r²SCAN relaxed. r²SCAN found the structures, and the hybrids are single points there. DD-PBE0 has 1/ε∞ of exact exchange, and HISS is a double range-separated hybrid. Each site is an O that was chosen at random, apart from its cell's others. \"HSE06, relaxed\" is no single point, but has each structure converged again in HSE06. At each charge DFT relaxed starting structures about the site. Where a first round of those gave a form of the wanted sort, with an even number of electrons, a learned potential proposed more. The lowest form of that sort was taken, which needn't be the lowest in the cell. Where hops were searched, it then settled, step by step, into any lower minimum that it reaches with its charge kept, either over less than 0.2 eV or, if that minimum is no hop away, by a way no higher than its lowest hop. The film wasn't annealed about it. At +1 it's the ion F⁻ at the chosen O's site, or within 2.5 Å of it. At −1, r²SCAN searched for a form that traps two further electrons on metals, of which one lies within 4.2 Å of that site or of the ion. Where there is none, or the level (+1/−1) lies over the conduction edge, it's a shallow donor as far as this search shows, and any such trap is at most metastable. Its starts had the ion at or beside its site, so that form and level are for an ion that has had no time to diffuse away. Parting into a neutral vacancy and a distant ion is often lower, and is estimated apart, where both were calculated. That adds the vacancy's formation energy to that of the added ion that is its cell's lowest in r²SCAN, with no interaction or barrier. Charge 0 wasn't searched, since all three traps of one electron that we tested gave it to the band in a larger cell. A hop moves the defect by over 1.5 Å, or changes which anions are bonded to each other. It keeps its charge all the way, and in r²SCAN has a barrier back of at least 0.15 eV. Ways on which the charge leaves for a band weren't aimed at, and don't count. A move of under 2.5 Å counts only if the ion both loses a metal and gains one. Changing places with an O was hardly searched. A hop may only cross the void that it's in, and leaving that can take several times as much, so the lowest doesn't show how mobile it is. Its hops were aimed at places between the film's atoms. Most leave its own site vacant, though an O may move in. Those by way of a second vacancy, which may be far lower, weren't searched. A hop's barrier is r²SCAN's highest saddle over the start, with no zero-point energy or correction for images. Where it has several, those within 0.1 eV of that one were tested too, and some lower ones, as where its prefactor is large. Its rate adds the waiting time over any of them that lengthens the wait by a quarter or more in some method. An untested one may still be the slowest. A rate is along that one way, and counts no time in any minimum but the start. A hop's end may fall further. A single hop may be undone, so these aren't the activation energies of diffusion. A hop is a site's lowest of its sort in r²SCAN, even where the defect would sooner ionise. A site has no value where none of that sort was converged, and may have none where its search suggests a lower one, so those that have one needn't be typical. Nor has it one in a method in which the hop is shallow, with a filled level at its start or a counted saddle over the conduction edge or within 0.3 eV of it. Of a site's hops that end with the same sort of bonds among anions, only the lowest counts, and none does where a lower way was left unjoined. Two sites that lead to one form and hop count once. The methods share their sites, so they can agree on a difference that is only the sites' scatter. At 14 sites of seven such defects in two compositions, r²SCAN's search was repeated with about twice the starts and paths. Two, of F and Cl in an O's place, found lower starts and hadn't ended. Of the others' 14 lowest barriers, eight stayed within 0.05 eV, and six fell, by 3 to 23%, so a lower hop is often missed. Converged again in cells four times as large, in r²SCAN at the lower cutoff, 13 barriers moved by 0.06 eV (root mean square; 4% of their mean), and one of them by about 20%. Another, which moves 26 atoms, didn't converge there. At the same structures, 94 r²SCAN barriers, none of them O₂'s, differed in VASP by 0.05 eV (root mean square; 4% of their mean), and the oxide ion's by 9%. Against the RPA at the same structures, 131 barriers of F, Cl, N₂ and the oxide ion differed by 8% in r²SCAN, 4% in HSE06, 5% in DD-PBE0 and 14% in HISS (root mean squares, over their mean of 1.3 eV). These defects' prefactors weren't tested, and nor was the harmonic approximation. We know of no measured barrier or rate that is surely this defect's, so these values are unchecked."], "members": [{"member": "5.84 g/cm³, cooled at 10 K/ps", "note": "Over 26 of 32 sites, with a standard error of about 0.10.", "r²SCAN": 1.76, "HSE06": 1.8, "DD-PBE0": 1.81, "HISS": 1.89, "HSE06, relaxed": 1.79}, {"member": "5.53 g/cm³, cooled at 10 K/ps", "note": "Over 12 of 16 sites, with a standard error of about 0.17. Those that have it needn't be typical.", "r²SCAN": 1.37, "HSE06": 1.42, "DD-PBE0": 1.46, "HISS": 1.56}, {"member": "5.24 g/cm³, cooled at 10 K/ps", "note": "Over 16 of 16 sites, with a standard error of about 0.18.", "r²SCAN": 1.23, "HSE06": 1.27, "DD-PBE0": 1.31, "HISS": 1.39, "HSE06, relaxed": 1.26}, {"member": "4.75 g/cm³, cooled at 10 K/ps", "note": "Over 14 of 16 sites, with a standard error of about 0.13.", "r²SCAN": 1.62, "HSE06": 1.63, "DD-PBE0": 1.68, "HISS": 1.76, "HSE06, relaxed": 1.62}], "agreement": {"margin": 0.25, "all methods": {"on_each_member's_sign": {"agree": 4, "disagree": 0}, "on_each_pair's_order": {"agree": 3, "disagree": 0, "too_close_to_tell": 3}}, "HSE06 against r²SCAN": {"on_each_member's_sign": {"agree": 4, "disagree": 0}, "on_each_pair's_order": {"agree": 3, "disagree": 0, "too_close_to_tell": 3}, "mean_difference": 0.035, "mean_absolute_difference_as_percent_of_the_mean_size": 2.3, "mean_absolute_difference_in_changes_between_members_as_percent_of_their_mean_size": 6.5}, "DD-PBE0 against r²SCAN": {"on_each_member's_sign": {"agree": 4, "disagree": 0}, "on_each_pair's_order": {"agree": 3, "disagree": 0, "too_close_to_tell": 3}, "mean_difference": 0.07, "mean_absolute_difference_as_percent_of_the_mean_size": 4.7, "mean_absolute_difference_in_changes_between_members_as_percent_of_their_mean_size": 7.6}, "HISS against r²SCAN": {"on_each_member's_sign": {"agree": 4, "disagree": 0}, "on_each_pair's_order": {"agree": 3, "disagree": 0, "too_close_to_tell": 3}, "mean_difference": 0.155, "mean_absolute_difference_as_percent_of_the_mean_size": 10.4, "mean_absolute_difference_in_changes_between_members_as_percent_of_their_mean_size": 10.9}, "HSE06, relaxed against r²SCAN": {"on_each_member's_sign": {"agree": 3, "disagree": 0}, "on_each_pair's_order": {"agree": 2, "disagree": 0, "too_close_to_tell": 1}, "mean_difference": 0.02, "mean_absolute_difference_as_percent_of_the_mean_size": 1.3, "mean_absolute_difference_in_changes_between_members_as_percent_of_their_mean_size": 5.7}}}, {"quantity": "the mean over sites of log10 of the rate per second of the lowest hop found at charge +1 (F moves to another place), at 400 °C", "methods_and_checks": ["Plane-wave PAW DFT in our DFT code, in periodic amorphous cells of about 72 metal atoms that a learned potential quenched and r²SCAN relaxed. r²SCAN found the structures, and the hybrids are single points there. DD-PBE0 has 1/ε∞ of exact exchange, and HISS is a double range-separated hybrid. Each site is an O that was chosen at random, apart from its cell's others. \"HSE06, relaxed\" is no single point, but has each structure converged again in HSE06. At each charge DFT relaxed starting structures about the site. Where a first round of those gave a form of the wanted sort, with an even number of electrons, a learned potential proposed more. The lowest form of that sort was taken, which needn't be the lowest in the cell. Where hops were searched, it then settled, step by step, into any lower minimum that it reaches with its charge kept, either over less than 0.2 eV or, if that minimum is no hop away, by a way no higher than its lowest hop. The film wasn't annealed about it. At +1 it's the ion F⁻ at the chosen O's site, or within 2.5 Å of it. At −1, r²SCAN searched for a form that traps two further electrons on metals, of which one lies within 4.2 Å of that site or of the ion. Where there is none, or the level (+1/−1) lies over the conduction edge, it's a shallow donor as far as this search shows, and any such trap is at most metastable. Its starts had the ion at or beside its site, so that form and level are for an ion that has had no time to diffuse away. Parting into a neutral vacancy and a distant ion is often lower, and is estimated apart, where both were calculated. That adds the vacancy's formation energy to that of the added ion that is its cell's lowest in r²SCAN, with no interaction or barrier. Charge 0 wasn't searched, since all three traps of one electron that we tested gave it to the band in a larger cell. A hop moves the defect by over 1.5 Å, or changes which anions are bonded to each other. It keeps its charge all the way, and in r²SCAN has a barrier back of at least 0.15 eV. Ways on which the charge leaves for a band weren't aimed at, and don't count. A move of under 2.5 Å counts only if the ion both loses a metal and gains one. Changing places with an O was hardly searched. A hop may only cross the void that it's in, and leaving that can take several times as much, so the lowest doesn't show how mobile it is. Its hops were aimed at places between the film's atoms. Most leave its own site vacant, though an O may move in. Those by way of a second vacancy, which may be far lower, weren't searched. A hop's barrier is r²SCAN's highest saddle over the start, with no zero-point energy or correction for images. Where it has several, those within 0.1 eV of that one were tested too, and some lower ones, as where its prefactor is large. Its rate adds the waiting time over any of them that lengthens the wait by a quarter or more in some method. An untested one may still be the slowest. A rate is along that one way, and counts no time in any minimum but the start. A hop's end may fall further. A single hop may be undone, so these aren't the activation energies of diffusion. A hop is a site's lowest of its sort in r²SCAN, even where the defect would sooner ionise. A site has no value where none of that sort was converged, and may have none where its search suggests a lower one, so those that have one needn't be typical. Nor has it one in a method in which the hop is shallow, with a filled level at its start or a counted saddle over the conduction edge or within 0.3 eV of it. Of a site's hops that end with the same sort of bonds among anions, only the lowest counts, and none does where a lower way was left unjoined. Rates are from harmonic transition-state theory with quantum modes and no thermal expansion, times Skodje and Truhlar's tunnelling factor for a parabolic barrier. A prefactor is one saddle's rate divided by exp(−barrier/kT), so it includes the zero-point energy, which the barrier leaves out. Every method's rate has r²SCAN's prefactor, in which any other mode within 15 cm⁻¹ of zero counts as 15. Two sites that lead to one form and hop count once. The methods share their sites, so they can agree on a difference that is only the sites' scatter. At 14 sites of seven such defects in two compositions, r²SCAN's search was repeated with about twice the starts and paths. Two, of F and Cl in an O's place, found lower starts and hadn't ended. Of the others' 14 lowest barriers, eight stayed within 0.05 eV, and six fell, by 3 to 23%, so a lower hop is often missed. Converged again in cells four times as large, in r²SCAN at the lower cutoff, 13 barriers moved by 0.06 eV (root mean square; 4% of their mean), and one of them by about 20%. Another, which moves 26 atoms, didn't converge there. At the same structures, 94 r²SCAN barriers, none of them O₂'s, differed in VASP by 0.05 eV (root mean square; 4% of their mean), and the oxide ion's by 9%. Against the RPA at the same structures, 131 barriers of F, Cl, N₂ and the oxide ion differed by 8% in r²SCAN, 4% in HSE06, 5% in DD-PBE0 and 14% in HISS (root mean squares, over their mean of 1.3 eV). These defects' prefactors weren't tested, and nor was the harmonic approximation. We know of no measured barrier or rate that is surely this defect's, so these values are unchecked."], "members": [{"member": "5.84 g/cm³, cooled at 10 K/ps", "note": "Over 25 of 32 sites, with a standard error of about 0.78. Those that have it needn't be typical.", "r²SCAN": 0.3, "HSE06": 0.1, "DD-PBE0": -0.1, "HISS": -0.7, "HSE06, relaxed": 0.1}, {"member": "5.53 g/cm³, cooled at 10 K/ps", "note": "Over 9 of 16 sites, with a standard error of about 1.37. Those that have it needn't be typical.", "r²SCAN": 2.1, "HSE06": 1.5, "DD-PBE0": 1.2, "HISS": 0.2, "HSE06, relaxed": 1.4}, {"member": "5.24 g/cm³, cooled at 10 K/ps", "note": "Over 16 of 16 sites, with a standard error of about 1.30.", "r²SCAN": 4.2, "HSE06": 3.8, "DD-PBE0": 3.5, "HISS": 2.9, "HSE06, relaxed": 3.9}, {"member": "4.75 g/cm³, cooled at 10 K/ps", "note": "Over 14 of 16 sites, with a standard error of about 0.92.", "r²SCAN": 1.3, "HSE06": 1.2, "DD-PBE0": 0.8, "HISS": 0.2, "HSE06, relaxed": 1.3}], "agreement": {"margin": 1.93, "all methods": {"on_each_member's_sign": {"agree": 1, "disagree": 0, "too_close_to_tell": 3}, "on_each_pair's_order": {"agree": 3, "disagree": 0, "too_close_to_tell": 3}}, "HSE06 against r²SCAN": {"on_each_member's_sign": {"agree": 1, "disagree": 0, "too_close_to_tell": 3}, "on_each_pair's_order": {"agree": 3, "disagree": 0, "too_close_to_tell": 3}, "mean_difference": -0.325, "mean_absolute_difference_as_percent_of_the_mean_size": 16.5, "mean_absolute_difference_in_changes_between_members_as_percent_of_their_mean_size": 13.6}, "DD-PBE0 against r²SCAN": {"on_each_member's_sign": {"agree": 1, "disagree": 0, "too_close_to_tell": 3}, "on_each_pair's_order": {"agree": 3, "disagree": 0, "too_close_to_tell": 3}, "mean_difference": -0.625, "mean_absolute_difference_as_percent_of_the_mean_size": 31.6, "mean_absolute_difference_in_changes_between_members_as_percent_of_their_mean_size": 13.6}, "HISS against r²SCAN": {"on_each_member's_sign": {"agree": 1, "disagree": 0, "too_close_to_tell": 3}, "on_each_pair's_order": {"agree": 3, "disagree": 0, "too_close_to_tell": 3}, "mean_difference": -1.33, "mean_absolute_difference_as_percent_of_the_mean_size": 67.1, "mean_absolute_difference_in_changes_between_members_as_percent_of_their_mean_size": 23.2}, "HSE06, relaxed against r²SCAN": {"on_each_member's_sign": {"agree": 1, "disagree": 0, "too_close_to_tell": 3}, "on_each_pair's_order": {"agree": 3, "disagree": 0, "too_close_to_tell": 3}, "mean_difference": -0.3, "mean_absolute_difference_as_percent_of_the_mean_size": 15.2, "mean_absolute_difference_in_changes_between_members_as_percent_of_their_mean_size": 17.6}}}, {"quantity": "the mean over sites of the level (+1/−1) from the conduction edge, in eV", "methods_and_checks": ["Plane-wave PAW DFT in our DFT code, in periodic amorphous cells of about 72 metal atoms that a learned potential quenched and r²SCAN relaxed. r²SCAN found the structures, and the hybrids are single points there. DD-PBE0 has 1/ε∞ of exact exchange, and HISS is a double range-separated hybrid. Each site is an O that was chosen at random, apart from its cell's others. \"HSE06, relaxed\" is no single point, but has each structure converged again in HSE06. At each charge DFT relaxed starting structures about the site. Where a first round of those gave a form of the wanted sort, with an even number of electrons, a learned potential proposed more. The lowest form of that sort was taken, which needn't be the lowest in the cell. Where hops were searched, it then settled, step by step, into any lower minimum that it reaches with its charge kept, either over less than 0.2 eV or, if that minimum is no hop away, by a way no higher than its lowest hop. The film wasn't annealed about it. At +1 it's the ion F⁻ at the chosen O's site, or within 2.5 Å of it. At −1, r²SCAN searched for a form that traps two further electrons on metals, of which one lies within 4.2 Å of that site or of the ion. Where there is none, or the level (+1/−1) lies over the conduction edge, it's a shallow donor as far as this search shows, and any such trap is at most metastable. Its starts had the ion at or beside its site, so that form and level are for an ion that has had no time to diffuse away. Parting into a neutral vacancy and a distant ion is often lower, and is estimated apart, where both were calculated. That adds the vacancy's formation energy to that of the added ion that is its cell's lowest in r²SCAN, with no interaction or barrier. Charge 0 wasn't searched, since all three traps of one electron that we tested gave it to the band in a larger cell. A formation energy has the Fermi level at the same method's conduction edge, counts F from ½F₂ and O from ½O₂ at rest, and has Kumagai and Oba's correction for a charge's images. A level (q/q′) is the Fermi level at which those charges' lowest forms tie. Unless they say otherwise, levels are counted from the same method's conduction edge in the perfect cell, with its atoms at rest, so a positive one is in the band. The valence edge is that cell's highest filled level, and a level under it means that the holes would rather be in the band. Two charges' forms may lie at different places, and what is calculated from both then includes the energy of that move. A site that has no such form, as one that traps nothing, has no value. Two sites that lead to one form count once. The methods share their sites, so they can agree on a difference that is only the sites' scatter. At 30 sites of ten such defects in three compositions, r²SCAN's search was repeated with up to twice the starts and other random shakes. Of their 55 forms, 51 kept their energy within 0.05 eV. The other four differed by 0.3 to 0.5 eV (20 to 35% of r²SCAN's mean gap), two each way, so a search can miss a lower form. The two that fell were among the five traps beside F or Cl, so the level (+1/−1) may well be too high, there by 0.15 eV. In cells four times as large, relaxed again in r²SCAN at the lower cutoff and with no new search, 55 formation energies moved by 0.13 eV, and 39 levels by 0.12 (root mean squares; both about 9% of that gap). Those of charged added O, of two holes and of two trapped electrons moved by up to 0.5. At the same structures, 16 r²SCAN levels differed in VASP by 0.04 eV, and 47 formation energies by 0.08 (root mean squares; 3 and 6% of that gap). From each method's conduction edge, 27 two-electron levels of added O, and of N, F or Cl in an O's place, lay on average 0.60 eV higher in r²SCAN than in the RPA with G₀W₀'s edge, and 0.42 higher in HSE06 (20 and 14% of G₀W₀'s gap). DD-PBE0's and HISS's differed from the RPA's by 2 and 4% of it (root mean squares). No energy or level of this defect in an amorphous film was compared with a measurement, so those and their trends with composition are unchecked. In crystals, the enthalpies of making ZnF₂ and GaF₃ from their metals' oxides and F₂, with O₂ given off, were compared with measured ones, at 298 K and with r²SCAN's harmonic modes. HSE06's were 2.5% off (0.05 eV for each F; a root mean square), within our bar of 0.2 eV, r²SCAN's and DD-PBE0's 3%, and HISS's 6%. In crystalline In₂O₃ and ZnO, r²SCAN's search found no form that traps further electrons. That agrees with measured films of In₂O₃ and (Mg,Zn)O, in which F is a shallow donor, though most of their F gives no carrier. HSE06's gap of amorphous InGaZnO₄ is 21% under measured ones, and DD-PBE0's and HISS's are 8 to 9% over."], "members": [{"member": "5.84 g/cm³, cooled at 10 K/ps", "note": "Over 28 of 32 sites, with a standard error of about 0.07. It leaves out the 1 at which r²SCAN found no trap. At 18 of the 28 the trap is shallow in r²SCAN, and a larger cell may not hold it. Hops were searched at 32 sites, which lets a form settle lower.", "r²SCAN": 1.0, "HSE06": 0.83, "DD-PBE0": 0.45, "HISS": 0.59, "HSE06, relaxed": 0.79}, {"member": "5.53 g/cm³, cooled at 10 K/ps", "note": "Over 14 of 16 sites, with a standard error of about 0.07. At 8 of the 14 the trap is shallow in r²SCAN, and a larger cell may not hold it. Hops were searched at 14 sites, which lets a form settle lower.", "r²SCAN": 0.72, "HSE06": 0.51, "DD-PBE0": 0.09, "HISS": 0.28, "HSE06, relaxed": 0.47}, {"member": "5.24 g/cm³, cooled at 10 K/ps", "note": "Over 16 of 16 sites, with a standard error of about 0.05. At 9 of the 16 the trap is shallow in r²SCAN, and a larger cell may not hold it. Hops were searched at 15 sites, which lets a form settle lower.", "r²SCAN": 0.68, "HSE06": 0.48, "DD-PBE0": 0.0, "HISS": 0.23, "HSE06, relaxed": 0.43}, {"member": "4.75 g/cm³, cooled at 10 K/ps", "note": "Over 16 of 16 sites, with a standard error of about 0.07. At 8 of the 16 the trap is shallow in r²SCAN, and a larger cell may not hold it. Hops were searched at 16 sites, which lets a form settle lower.", "r²SCAN": 0.51, "HSE06": 0.29, "DD-PBE0": -0.25, "HISS": 0.11, "HSE06, relaxed": 0.25}], "agreement": {"margin": 0.1, "all methods": {"on_each_member's_sign": {"agree": 1, "disagree": 1, "too_close_to_tell": 2}, "on_each_pair's_order": {"agree": 5, "disagree": 0, "too_close_to_tell": 1}}, "HSE06 against r²SCAN": {"on_each_member's_sign": {"agree": 4, "disagree": 0}, "on_each_pair's_order": {"agree": 5, "disagree": 0, "too_close_to_tell": 1}, "mean_difference": -0.2, "mean_absolute_difference_as_percent_of_the_mean_size": 27.5, "mean_absolute_difference_in_changes_between_members_as_percent_of_their_mean_size": 10.6}, "DD-PBE0 against r²SCAN": {"on_each_member's_sign": {"agree": 1, "disagree": 1, "too_close_to_tell": 2}, "on_each_pair's_order": {"agree": 5, "disagree": 0, "too_close_to_tell": 1}, "mean_difference": -0.655, "mean_absolute_difference_as_percent_of_the_mean_size": 90.0, "mean_absolute_difference_in_changes_between_members_as_percent_of_their_mean_size": 45.0}, "HISS against r²SCAN": {"on_each_member's_sign": {"agree": 4, "disagree": 0}, "on_each_pair's_order": {"agree": 5, "disagree": 0, "too_close_to_tell": 1}, "mean_difference": -0.425, "mean_absolute_difference_as_percent_of_the_mean_size": 58.4, "mean_absolute_difference_in_changes_between_members_as_percent_of_their_mean_size": 11.9}, "HSE06, relaxed against r²SCAN": {"on_each_member's_sign": {"agree": 4, "disagree": 0}, "on_each_pair's_order": {"agree": 5, "disagree": 0, "too_close_to_tell": 1}, "mean_difference": -0.242, "mean_absolute_difference_as_percent_of_the_mean_size": 33.3, "mean_absolute_difference_in_changes_between_members_as_percent_of_their_mean_size": 9.9}}}, {"quantity": "the mean over sites of the formation energy at charge +1, in eV", "methods_and_checks": ["Plane-wave PAW DFT in our DFT code, in periodic amorphous cells of about 72 metal atoms that a learned potential quenched and r²SCAN relaxed. r²SCAN found the structures, and the hybrids are single points there. DD-PBE0 has 1/ε∞ of exact exchange, and HISS is a double range-separated hybrid. Each site is an O that was chosen at random, apart from its cell's others. \"HSE06, relaxed\" is no single point, but has each structure converged again in HSE06. At each charge DFT relaxed starting structures about the site. Where a first round of those gave a form of the wanted sort, with an even number of electrons, a learned potential proposed more. The lowest form of that sort was taken, which needn't be the lowest in the cell. Where hops were searched, it then settled, step by step, into any lower minimum that it reaches with its charge kept, either over less than 0.2 eV or, if that minimum is no hop away, by a way no higher than its lowest hop. The film wasn't annealed about it. At +1 it's the ion F⁻ at the chosen O's site, or within 2.5 Å of it. At −1, r²SCAN searched for a form that traps two further electrons on metals, of which one lies within 4.2 Å of that site or of the ion. Where there is none, or the level (+1/−1) lies over the conduction edge, it's a shallow donor as far as this search shows, and any such trap is at most metastable. Its starts had the ion at or beside its site, so that form and level are for an ion that has had no time to diffuse away. Parting into a neutral vacancy and a distant ion is often lower, and is estimated apart, where both were calculated. That adds the vacancy's formation energy to that of the added ion that is its cell's lowest in r²SCAN, with no interaction or barrier. Charge 0 wasn't searched, since all three traps of one electron that we tested gave it to the band in a larger cell. A formation energy has the Fermi level at the same method's conduction edge, counts F from ½F₂ and O from ½O₂ at rest, and has Kumagai and Oba's correction for a charge's images. A level (q/q′) is the Fermi level at which those charges' lowest forms tie. Unless they say otherwise, levels are counted from the same method's conduction edge in the perfect cell, with its atoms at rest, so a positive one is in the band. The valence edge is that cell's highest filled level, and a level under it means that the holes would rather be in the band. Two charges' forms may lie at different places, and what is calculated from both then includes the energy of that move. A site that has no such form, as one that traps nothing, has no value. Two sites that lead to one form count once. The methods share their sites, so they can agree on a difference that is only the sites' scatter. At 30 sites of ten such defects in three compositions, r²SCAN's search was repeated with up to twice the starts and other random shakes. Of their 55 forms, 51 kept their energy within 0.05 eV. The other four differed by 0.3 to 0.5 eV (20 to 35% of r²SCAN's mean gap), two each way, so a search can miss a lower form. The two that fell were among the five traps beside F or Cl, so the level (+1/−1) may well be too high, there by 0.15 eV. In cells four times as large, relaxed again in r²SCAN at the lower cutoff and with no new search, 55 formation energies moved by 0.13 eV, and 39 levels by 0.12 (root mean squares; both about 9% of that gap). Those of charged added O, of two holes and of two trapped electrons moved by up to 0.5. At the same structures, 16 r²SCAN levels differed in VASP by 0.04 eV, and 47 formation energies by 0.08 (root mean squares; 3 and 6% of that gap). From each method's conduction edge, 27 two-electron levels of added O, and of N, F or Cl in an O's place, lay on average 0.60 eV higher in r²SCAN than in the RPA with G₀W₀'s edge, and 0.42 higher in HSE06 (20 and 14% of G₀W₀'s gap). DD-PBE0's and HISS's differed from the RPA's by 2 and 4% of it (root mean squares). No energy or level of this defect in an amorphous film was compared with a measurement, so those and their trends with composition are unchecked. In crystals, the enthalpies of making ZnF₂ and GaF₃ from their metals' oxides and F₂, with O₂ given off, were compared with measured ones, at 298 K and with r²SCAN's harmonic modes. HSE06's were 2.5% off (0.05 eV for each F; a root mean square), within our bar of 0.2 eV, r²SCAN's and DD-PBE0's 3%, and HISS's 6%. In crystalline In₂O₃ and ZnO, r²SCAN's search found no form that traps further electrons. That agrees with measured films of In₂O₃ and (Mg,Zn)O, in which F is a shallow donor, though most of their F gives no carrier. HSE06's gap of amorphous InGaZnO₄ is 21% under measured ones, and DD-PBE0's and HISS's are 8 to 9% over."], "members": [{"member": "5.84 g/cm³, cooled at 10 K/ps", "note": "Over 30 of 32 sites, with a standard error of about 0.06. At 1 of the 32 sites r²SCAN found no trap for further electrons at the defect. Hops were searched at 32 sites, which lets a form settle lower.", "r²SCAN": -1.09, "HSE06": -0.87, "DD-PBE0": -0.48, "HISS": -0.53, "HSE06, relaxed": -0.83}, {"member": "5.53 g/cm³, cooled at 10 K/ps", "note": "Over 15 of 16 sites, with a standard error of about 0.10. Hops were searched at 14 sites, which lets a form settle lower.", "r²SCAN": -1.1, "HSE06": -0.89, "DD-PBE0": -0.46, "HISS": -0.59, "HSE06, relaxed": -0.85}, {"member": "5.24 g/cm³, cooled at 10 K/ps", "note": "Over 16 of 16 sites, with a standard error of about 0.07. Hops were searched at 15 sites, which lets a form settle lower.", "r²SCAN": -0.94, "HSE06": -0.7, "DD-PBE0": -0.19, "HISS": -0.32, "HSE06, relaxed": -0.66}, {"member": "4.75 g/cm³, cooled at 10 K/ps", "note": "Over 16 of 16 sites, with a standard error of about 0.09. Hops were searched at 16 sites, which lets a form settle lower.", "r²SCAN": -0.9, "HSE06": -0.7, "DD-PBE0": -0.12, "HISS": -0.41, "HSE06, relaxed": -0.66}], "agreement": {"margin": 0.15, "all methods": {"on_each_member's_sign": {"agree": 3, "disagree": 0, "too_close_to_tell": 1}, "on_each_pair's_order": {"agree": 2, "disagree": 0, "too_close_to_tell": 4}}, "HSE06 against r²SCAN": {"on_each_member's_sign": {"agree": 4, "disagree": 0}, "on_each_pair's_order": {"agree": 3, "disagree": 0, "too_close_to_tell": 3}, "mean_difference": 0.218, "mean_absolute_difference_as_percent_of_the_mean_size": 21.6, "mean_absolute_difference_in_changes_between_members_as_percent_of_their_mean_size": null}, "DD-PBE0 against r²SCAN": {"on_each_member's_sign": {"agree": 3, "disagree": 0, "too_close_to_tell": 1}, "on_each_pair's_order": {"agree": 3, "disagree": 0, "too_close_to_tell": 3}, "mean_difference": 0.695, "mean_absolute_difference_as_percent_of_the_mean_size": 69.0, "mean_absolute_difference_in_changes_between_members_as_percent_of_their_mean_size": null}, "HISS against r²SCAN": {"on_each_member's_sign": {"agree": 4, "disagree": 0}, "on_each_pair's_order": {"agree": 2, "disagree": 0, "too_close_to_tell": 4}, "mean_difference": 0.545, "mean_absolute_difference_as_percent_of_the_mean_size": 54.1, "mean_absolute_difference_in_changes_between_members_as_percent_of_their_mean_size": null}, "HSE06, relaxed against r²SCAN": {"on_each_member's_sign": {"agree": 4, "disagree": 0}, "on_each_pair's_order": {"agree": 3, "disagree": 0, "too_close_to_tell": 3}, "mean_difference": 0.258, "mean_absolute_difference_as_percent_of_the_mean_size": 25.6, "mean_absolute_difference_in_changes_between_members_as_percent_of_their_mean_size": null}}}, {"quantity": "the mean over sites of the formation energy at charge −1, in eV", "methods_and_checks": ["Plane-wave PAW DFT in our DFT code, in periodic amorphous cells of about 72 metal atoms that a learned potential quenched and r²SCAN relaxed. r²SCAN found the structures, and the hybrids are single points there. DD-PBE0 has 1/ε∞ of exact exchange, and HISS is a double range-separated hybrid. Each site is an O that was chosen at random, apart from its cell's others. \"HSE06, relaxed\" is no single point, but has each structure converged again in HSE06. At each charge DFT relaxed starting structures about the site. Where a first round of those gave a form of the wanted sort, with an even number of electrons, a learned potential proposed more. The lowest form of that sort was taken, which needn't be the lowest in the cell. Where hops were searched, it then settled, step by step, into any lower minimum that it reaches with its charge kept, either over less than 0.2 eV or, if that minimum is no hop away, by a way no higher than its lowest hop. The film wasn't annealed about it. At +1 it's the ion F⁻ at the chosen O's site, or within 2.5 Å of it. At −1, r²SCAN searched for a form that traps two further electrons on metals, of which one lies within 4.2 Å of that site or of the ion. Where there is none, or the level (+1/−1) lies over the conduction edge, it's a shallow donor as far as this search shows, and any such trap is at most metastable. Its starts had the ion at or beside its site, so that form and level are for an ion that has had no time to diffuse away. Parting into a neutral vacancy and a distant ion is often lower, and is estimated apart, where both were calculated. That adds the vacancy's formation energy to that of the added ion that is its cell's lowest in r²SCAN, with no interaction or barrier. Charge 0 wasn't searched, since all three traps of one electron that we tested gave it to the band in a larger cell. A formation energy has the Fermi level at the same method's conduction edge, counts F from ½F₂ and O from ½O₂ at rest, and has Kumagai and Oba's correction for a charge's images. A level (q/q′) is the Fermi level at which those charges' lowest forms tie. Unless they say otherwise, levels are counted from the same method's conduction edge in the perfect cell, with its atoms at rest, so a positive one is in the band. The valence edge is that cell's highest filled level, and a level under it means that the holes would rather be in the band. Two charges' forms may lie at different places, and what is calculated from both then includes the energy of that move. A site that has no such form, as one that traps nothing, has no value. Two sites that lead to one form count once. The methods share their sites, so they can agree on a difference that is only the sites' scatter. At 30 sites of ten such defects in three compositions, r²SCAN's search was repeated with up to twice the starts and other random shakes. Of their 55 forms, 51 kept their energy within 0.05 eV. The other four differed by 0.3 to 0.5 eV (20 to 35% of r²SCAN's mean gap), two each way, so a search can miss a lower form. The two that fell were among the five traps beside F or Cl, so the level (+1/−1) may well be too high, there by 0.15 eV. In cells four times as large, relaxed again in r²SCAN at the lower cutoff and with no new search, 55 formation energies moved by 0.13 eV, and 39 levels by 0.12 (root mean squares; both about 9% of that gap). Those of charged added O, of two holes and of two trapped electrons moved by up to 0.5. At the same structures, 16 r²SCAN levels differed in VASP by 0.04 eV, and 47 formation energies by 0.08 (root mean squares; 3 and 6% of that gap). From each method's conduction edge, 27 two-electron levels of added O, and of N, F or Cl in an O's place, lay on average 0.60 eV higher in r²SCAN than in the RPA with G₀W₀'s edge, and 0.42 higher in HSE06 (20 and 14% of G₀W₀'s gap). DD-PBE0's and HISS's differed from the RPA's by 2 and 4% of it (root mean squares). No energy or level of this defect in an amorphous film was compared with a measurement, so those and their trends with composition are unchecked. In crystals, the enthalpies of making ZnF₂ and GaF₃ from their metals' oxides and F₂, with O₂ given off, were compared with measured ones, at 298 K and with r²SCAN's harmonic modes. HSE06's were 2.5% off (0.05 eV for each F; a root mean square), within our bar of 0.2 eV, r²SCAN's and DD-PBE0's 3%, and HISS's 6%. In crystalline In₂O₃ and ZnO, r²SCAN's search found no form that traps further electrons. That agrees with measured films of In₂O₃ and (Mg,Zn)O, in which F is a shallow donor, though most of their F gives no carrier. HSE06's gap of amorphous InGaZnO₄ is 21% under measured ones, and DD-PBE0's and HISS's are 8 to 9% over."], "members": [{"member": "5.84 g/cm³, cooled at 10 K/ps", "note": "Over 30 of 32 sites, with a standard error of about 0.13. At 1 of the 32 sites r²SCAN found no trap for further electrons at the defect. At 19 of the 30 the trap is shallow in r²SCAN, and a larger cell may not hold it. Hops were searched at 32 sites, which lets a form settle lower.", "r²SCAN": 0.86, "HSE06": 0.74, "DD-PBE0": 0.36, "HISS": 0.58, "HSE06, relaxed": 0.7}, {"member": "5.53 g/cm³, cooled at 10 K/ps", "note": "Over 14 of 16 sites, with a standard error of about 0.14. At 8 of the 14 the trap is shallow in r²SCAN, and a larger cell may not hold it. Hops were searched at 14 sites, which lets a form settle lower.", "r²SCAN": 0.33, "HSE06": 0.14, "DD-PBE0": -0.28, "HISS": -0.03, "HSE06, relaxed": 0.1}, {"member": "5.24 g/cm³, cooled at 10 K/ps", "note": "Over 16 of 16 sites, with a standard error of about 0.10. At 9 of the 16 the trap is shallow in r²SCAN, and a larger cell may not hold it. Hops were searched at 15 sites, which lets a form settle lower.", "r²SCAN": 0.41, "HSE06": 0.26, "DD-PBE0": -0.19, "HISS": 0.13, "HSE06, relaxed": 0.21}, {"member": "4.75 g/cm³, cooled at 10 K/ps", "note": "Over 16 of 16 sites, with a standard error of about 0.14. At 8 of the 16 the trap is shallow in r²SCAN, and a larger cell may not hold it. Hops were searched at 16 sites, which lets a form settle lower.", "r²SCAN": 0.12, "HSE06": -0.12, "DD-PBE0": -0.63, "HISS": -0.2, "HSE06, relaxed": -0.16}], "agreement": {"margin": 0.2, "all methods": {"on_each_member's_sign": {"agree": 1, "disagree": 1, "too_close_to_tell": 2}, "on_each_pair's_order": {"agree": 4, "disagree": 0, "too_close_to_tell": 2}}, "HSE06 against r²SCAN": {"on_each_member's_sign": {"agree": 2, "disagree": 0, "too_close_to_tell": 2}, "on_each_pair's_order": {"agree": 5, "disagree": 0, "too_close_to_tell": 1}, "mean_difference": -0.175, "mean_absolute_difference_as_percent_of_the_mean_size": 40.7, "mean_absolute_difference_in_changes_between_members_as_percent_of_their_mean_size": 17.4}, "DD-PBE0 against r²SCAN": {"on_each_member's_sign": {"agree": 1, "disagree": 1, "too_close_to_tell": 2}, "on_each_pair's_order": {"agree": 5, "disagree": 0, "too_close_to_tell": 1}, "mean_difference": -0.615, "mean_absolute_difference_as_percent_of_the_mean_size": 143.0, "mean_absolute_difference_in_changes_between_members_as_percent_of_their_mean_size": 33.0}, "HISS against r²SCAN": {"on_each_member's_sign": {"agree": 1, "disagree": 0, "too_close_to_tell": 3}, "on_each_pair's_order": {"agree": 4, "disagree": 0, "too_close_to_tell": 2}, "mean_difference": -0.31, "mean_absolute_difference_as_percent_of_the_mean_size": 72.1, "mean_absolute_difference_in_changes_between_members_as_percent_of_their_mean_size": 12.2}, "HSE06, relaxed against r²SCAN": {"on_each_member's_sign": {"agree": 2, "disagree": 0, "too_close_to_tell": 2}, "on_each_pair's_order": {"agree": 5, "disagree": 0, "too_close_to_tell": 1}, "mean_difference": -0.218, "mean_absolute_difference_as_percent_of_the_mean_size": 50.6, "mean_absolute_difference_in_changes_between_members_as_percent_of_their_mean_size": 17.0}}}, {"quantity": "the mean over sites of the Fermi level at which the ion at charge +1 would take two electrons and part into a neutral vacancy and a distant ion, from the conduction edge, in eV", "methods_and_checks": ["Plane-wave PAW DFT in our DFT code, in periodic amorphous cells of about 72 metal atoms that a learned potential quenched and r²SCAN relaxed. r²SCAN found the structures, and the hybrids are single points there. DD-PBE0 has 1/ε∞ of exact exchange, and HISS is a double range-separated hybrid. Each site is an O that was chosen at random, apart from its cell's others. \"HSE06, relaxed\" is no single point, but has each structure converged again in HSE06. At each charge DFT relaxed starting structures about the site. Where a first round of those gave a form of the wanted sort, with an even number of electrons, a learned potential proposed more. The lowest form of that sort was taken, which needn't be the lowest in the cell. Where hops were searched, it then settled, step by step, into any lower minimum that it reaches with its charge kept, either over less than 0.2 eV or, if that minimum is no hop away, by a way no higher than its lowest hop. The film wasn't annealed about it. At +1 it's the ion F⁻ at the chosen O's site, or within 2.5 Å of it. At −1, r²SCAN searched for a form that traps two further electrons on metals, of which one lies within 4.2 Å of that site or of the ion. Where there is none, or the level (+1/−1) lies over the conduction edge, it's a shallow donor as far as this search shows, and any such trap is at most metastable. Its starts had the ion at or beside its site, so that form and level are for an ion that has had no time to diffuse away. Parting into a neutral vacancy and a distant ion is often lower, and is estimated apart, where both were calculated. That adds the vacancy's formation energy to that of the added ion that is its cell's lowest in r²SCAN, with no interaction or barrier. Charge 0 wasn't searched, since all three traps of one electron that we tested gave it to the band in a larger cell. A formation energy has the Fermi level at the same method's conduction edge, counts F from ½F₂ and O from ½O₂ at rest, and has Kumagai and Oba's correction for a charge's images. A level (q/q′) is the Fermi level at which those charges' lowest forms tie. Unless they say otherwise, levels are counted from the same method's conduction edge in the perfect cell, with its atoms at rest, so a positive one is in the band. The valence edge is that cell's highest filled level, and a level under it means that the holes would rather be in the band. Two charges' forms may lie at different places, and what is calculated from both then includes the energy of that move. A site that has no such form, as one that traps nothing, has no value. Two sites that lead to one form count once. The methods share their sites, so they can agree on a difference that is only the sites' scatter. At 30 sites of ten such defects in three compositions, r²SCAN's search was repeated with up to twice the starts and other random shakes. Of their 55 forms, 51 kept their energy within 0.05 eV. The other four differed by 0.3 to 0.5 eV (20 to 35% of r²SCAN's mean gap), two each way, so a search can miss a lower form. The two that fell were among the five traps beside F or Cl, so the level (+1/−1) may well be too high, there by 0.15 eV. In cells four times as large, relaxed again in r²SCAN at the lower cutoff and with no new search, 55 formation energies moved by 0.13 eV, and 39 levels by 0.12 (root mean squares; both about 9% of that gap). Those of charged added O, of two holes and of two trapped electrons moved by up to 0.5. At the same structures, 16 r²SCAN levels differed in VASP by 0.04 eV, and 47 formation energies by 0.08 (root mean squares; 3 and 6% of that gap). From each method's conduction edge, 27 two-electron levels of added O, and of N, F or Cl in an O's place, lay on average 0.60 eV higher in r²SCAN than in the RPA with G₀W₀'s edge, and 0.42 higher in HSE06 (20 and 14% of G₀W₀'s gap). DD-PBE0's and HISS's differed from the RPA's by 2 and 4% of it (root mean squares). No energy or level of this defect in an amorphous film was compared with a measurement, so those and their trends with composition are unchecked. In crystals, the enthalpies of making ZnF₂ and GaF₃ from their metals' oxides and F₂, with O₂ given off, were compared with measured ones, at 298 K and with r²SCAN's harmonic modes. HSE06's were 2.5% off (0.05 eV for each F; a root mean square), within our bar of 0.2 eV, r²SCAN's and DD-PBE0's 3%, and HISS's 6%. In crystalline In₂O₃ and ZnO, r²SCAN's search found no form that traps further electrons. That agrees with measured films of In₂O₃ and (Mg,Zn)O, in which F is a shallow donor, though most of their F gives no carrier. HSE06's gap of amorphous InGaZnO₄ is 21% under measured ones, and DD-PBE0's and HISS's are 8 to 9% over."], "members": [{"member": "5.84 g/cm³, cooled at 10 K/ps", "note": "Over 29 of 32 sites, with a standard error of about 0.04. At 4 of the 29 the vacancy is shallow in r²SCAN. Hops were searched at 32 sites, which lets a form settle lower.", "r²SCAN": 0.77, "HSE06": 0.57, "DD-PBE0": 0.18, "HISS": 0.27, "HSE06, relaxed": 0.53}, {"member": "5.53 g/cm³, cooled at 10 K/ps", "note": "Over 14 of 16 sites, with a standard error of about 0.05. At 2 of the 14 the vacancy is shallow in r²SCAN. Hops were searched at 14 sites, which lets a form settle lower.", "r²SCAN": 0.57, "HSE06": 0.37, "DD-PBE0": -0.06, "HISS": 0.13, "HSE06, relaxed": 0.34}, {"member": "5.24 g/cm³, cooled at 10 K/ps", "note": "Over 13 of 16 sites, with a standard error of about 0.05. Hops were searched at 15 sites, which lets a form settle lower.", "r²SCAN": 0.59, "HSE06": 0.41, "DD-PBE0": -0.07, "HISS": 0.16, "HSE06, relaxed": 0.37}, {"member": "4.75 g/cm³, cooled at 10 K/ps", "note": "Over 13 of 16 sites, with a standard error of about 0.07. Hops were searched at 16 sites, which lets a form settle lower.", "r²SCAN": 0.45, "HSE06": 0.25, "DD-PBE0": -0.32, "HISS": 0.02, "HSE06, relaxed": 0.21}], "agreement": {"margin": 0.1, "all methods": {"on_each_member's_sign": {"agree": 1, "disagree": 1, "too_close_to_tell": 2}, "on_each_pair's_order": {"agree": 5, "disagree": 0, "too_close_to_tell": 1}}, "HSE06 against r²SCAN": {"on_each_member's_sign": {"agree": 4, "disagree": 0}, "on_each_pair's_order": {"agree": 5, "disagree": 0, "too_close_to_tell": 1}, "mean_difference": -0.195, "mean_absolute_difference_as_percent_of_the_mean_size": 32.8, "mean_absolute_difference_in_changes_between_members_as_percent_of_their_mean_size": 6.1}, "DD-PBE0 against r²SCAN": {"on_each_member's_sign": {"agree": 1, "disagree": 1, "too_close_to_tell": 2}, "on_each_pair's_order": {"agree": 5, "disagree": 0, "too_close_to_tell": 1}, "mean_difference": -0.662, "mean_absolute_difference_as_percent_of_the_mean_size": 111.3, "mean_absolute_difference_in_changes_between_members_as_percent_of_their_mean_size": 58.2}, "HISS against r²SCAN": {"on_each_member's_sign": {"agree": 3, "disagree": 0, "too_close_to_tell": 1}, "on_each_pair's_order": {"agree": 5, "disagree": 0, "too_close_to_tell": 1}, "mean_difference": -0.45, "mean_absolute_difference_as_percent_of_the_mean_size": 75.6, "mean_absolute_difference_in_changes_between_members_as_percent_of_their_mean_size": 22.4}, "HSE06, relaxed against r²SCAN": {"on_each_member's_sign": {"agree": 4, "disagree": 0}, "on_each_pair's_order": {"agree": 5, "disagree": 0, "too_close_to_tell": 1}, "mean_difference": -0.232, "mean_absolute_difference_as_percent_of_the_mean_size": 39.1, "mean_absolute_difference_in_changes_between_members_as_percent_of_their_mean_size": 7.1}}}, {"quantity": "the mean over sites of the energy of filling the same site's vacancy from ½F₂, from charge 0 to +1, with electrons at the conduction edge, in eV", "methods_and_checks": ["Plane-wave PAW DFT in our DFT code, in periodic amorphous cells of about 72 metal atoms that a learned potential quenched and r²SCAN relaxed. r²SCAN found the structures, and the hybrids are single points there. DD-PBE0 has 1/ε∞ of exact exchange, and HISS is a double range-separated hybrid. Each site is an O that was chosen at random, apart from its cell's others. \"HSE06, relaxed\" is no single point, but has each structure converged again in HSE06. At each charge DFT relaxed starting structures about the site. Where a first round of those gave a form of the wanted sort, with an even number of electrons, a learned potential proposed more. The lowest form of that sort was taken, which needn't be the lowest in the cell. Where hops were searched, it then settled, step by step, into any lower minimum that it reaches with its charge kept, either over less than 0.2 eV or, if that minimum is no hop away, by a way no higher than its lowest hop. The film wasn't annealed about it. At +1 it's the ion F⁻ at the chosen O's site, or within 2.5 Å of it. At −1, r²SCAN searched for a form that traps two further electrons on metals, of which one lies within 4.2 Å of that site or of the ion. Where there is none, or the level (+1/−1) lies over the conduction edge, it's a shallow donor as far as this search shows, and any such trap is at most metastable. Its starts had the ion at or beside its site, so that form and level are for an ion that has had no time to diffuse away. Parting into a neutral vacancy and a distant ion is often lower, and is estimated apart, where both were calculated. That adds the vacancy's formation energy to that of the added ion that is its cell's lowest in r²SCAN, with no interaction or barrier. Charge 0 wasn't searched, since all three traps of one electron that we tested gave it to the band in a larger cell. A formation energy has the Fermi level at the same method's conduction edge, counts F from ½F₂ and O from ½O₂ at rest, and has Kumagai and Oba's correction for a charge's images. A level (q/q′) is the Fermi level at which those charges' lowest forms tie. Unless they say otherwise, levels are counted from the same method's conduction edge in the perfect cell, with its atoms at rest, so a positive one is in the band. The valence edge is that cell's highest filled level, and a level under it means that the holes would rather be in the band. Two charges' forms may lie at different places, and what is calculated from both then includes the energy of that move. A site that has no such form, as one that traps nothing, has no value. Two sites that lead to one form count once. The methods share their sites, so they can agree on a difference that is only the sites' scatter. At 30 sites of ten such defects in three compositions, r²SCAN's search was repeated with up to twice the starts and other random shakes. Of their 55 forms, 51 kept their energy within 0.05 eV. The other four differed by 0.3 to 0.5 eV (20 to 35% of r²SCAN's mean gap), two each way, so a search can miss a lower form. The two that fell were among the five traps beside F or Cl, so the level (+1/−1) may well be too high, there by 0.15 eV. In cells four times as large, relaxed again in r²SCAN at the lower cutoff and with no new search, 55 formation energies moved by 0.13 eV, and 39 levels by 0.12 (root mean squares; both about 9% of that gap). Those of charged added O, of two holes and of two trapped electrons moved by up to 0.5. At the same structures, 16 r²SCAN levels differed in VASP by 0.04 eV, and 47 formation energies by 0.08 (root mean squares; 3 and 6% of that gap). From each method's conduction edge, 27 two-electron levels of added O, and of N, F or Cl in an O's place, lay on average 0.60 eV higher in r²SCAN than in the RPA with G₀W₀'s edge, and 0.42 higher in HSE06 (20 and 14% of G₀W₀'s gap). DD-PBE0's and HISS's differed from the RPA's by 2 and 4% of it (root mean squares). No energy or level of this defect in an amorphous film was compared with a measurement, so those and their trends with composition are unchecked. In crystals, the enthalpies of making ZnF₂ and GaF₃ from their metals' oxides and F₂, with O₂ given off, were compared with measured ones, at 298 K and with r²SCAN's harmonic modes. HSE06's were 2.5% off (0.05 eV for each F; a root mean square), within our bar of 0.2 eV, r²SCAN's and DD-PBE0's 3%, and HISS's 6%. In crystalline In₂O₃ and ZnO, r²SCAN's search found no form that traps further electrons. That agrees with measured films of In₂O₃ and (Mg,Zn)O, in which F is a shallow donor, though most of their F gives no carrier. HSE06's gap of amorphous InGaZnO₄ is 21% under measured ones, and DD-PBE0's and HISS's are 8 to 9% over."], "members": [{"member": "5.84 g/cm³, cooled at 10 K/ps", "note": "Over 29 of 32 sites, with a standard error of about 0.07. Hops were searched at 32 sites, which lets a form settle lower.", "r²SCAN": -4.9, "HSE06": -4.5, "DD-PBE0": -4.18, "HISS": -4.61, "HSE06, relaxed": -4.46}, {"member": "5.53 g/cm³, cooled at 10 K/ps", "note": "Over 13 of 16 sites, with a standard error of about 0.09. Hops were searched at 14 sites, which lets a form settle lower.", "r²SCAN": -4.68, "HSE06": -4.28, "DD-PBE0": -3.94, "HISS": -4.4, "HSE06, relaxed": -4.23}, {"member": "5.24 g/cm³, cooled at 10 K/ps", "note": "Over 14 of 16 sites, with a standard error of about 0.11. Hops were searched at 15 sites, which lets a form settle lower.", "r²SCAN": -4.63, "HSE06": -4.27, "DD-PBE0": -3.88, "HISS": -4.34, "HSE06, relaxed": -4.22}, {"member": "4.75 g/cm³, cooled at 10 K/ps", "note": "Over 13 of 16 sites, with a standard error of about 0.12. Hops were searched at 16 sites, which lets a form settle lower.", "r²SCAN": -4.45, "HSE06": -4.09, "DD-PBE0": -3.68, "HISS": -4.23, "HSE06, relaxed": -4.06}], "agreement": {"margin": 0.18, "all methods": {"on_each_member's_sign": {"agree": 4, "disagree": 0}, "on_each_pair's_order": {"agree": 3, "disagree": 0, "too_close_to_tell": 3}}, "HSE06 against r²SCAN": {"on_each_member's_sign": {"agree": 4, "disagree": 0}, "on_each_pair's_order": {"agree": 4, "disagree": 0, "too_close_to_tell": 2}, "mean_difference": 0.38, "mean_absolute_difference_as_percent_of_the_mean_size": 8.1, "mean_absolute_difference_in_changes_between_members_as_percent_of_their_mean_size": 11.4}, "DD-PBE0 against r²SCAN": {"on_each_member's_sign": {"agree": 4, "disagree": 0}, "on_each_pair's_order": {"agree": 4, "disagree": 0, "too_close_to_tell": 2}, "mean_difference": 0.745, "mean_absolute_difference_as_percent_of_the_mean_size": 16.0, "mean_absolute_difference_in_changes_between_members_as_percent_of_their_mean_size": 11.4}, "HISS against r²SCAN": {"on_each_member's_sign": {"agree": 4, "disagree": 0}, "on_each_pair's_order": {"agree": 3, "disagree": 0, "too_close_to_tell": 3}, "mean_difference": 0.27, "mean_absolute_difference_as_percent_of_the_mean_size": 5.8, "mean_absolute_difference_in_changes_between_members_as_percent_of_their_mean_size": 15.7}, "HSE06, relaxed against r²SCAN": {"on_each_member's_sign": {"agree": 4, "disagree": 0}, "on_each_pair's_order": {"agree": 3, "disagree": 0, "too_close_to_tell": 3}, "mean_difference": 0.423, "mean_absolute_difference_as_percent_of_the_mean_size": 9.1, "mean_absolute_difference_in_changes_between_members_as_percent_of_their_mean_size": 15.0}}}, {"quantity": "the mean over sites of the energy of filling the same site's vacancy from ½F₂, from charge +2 to +1, with electrons at the conduction edge, in eV", "methods_and_checks": ["Plane-wave PAW DFT in our DFT code, in periodic amorphous cells of about 72 metal atoms that a learned potential quenched and r²SCAN relaxed. r²SCAN found the structures, and the hybrids are single points there. DD-PBE0 has 1/ε∞ of exact exchange, and HISS is a double range-separated hybrid. Each site is an O that was chosen at random, apart from its cell's others. \"HSE06, relaxed\" is no single point, but has each structure converged again in HSE06. At each charge DFT relaxed starting structures about the site. Where a first round of those gave a form of the wanted sort, with an even number of electrons, a learned potential proposed more. The lowest form of that sort was taken, which needn't be the lowest in the cell. Where hops were searched, it then settled, step by step, into any lower minimum that it reaches with its charge kept, either over less than 0.2 eV or, if that minimum is no hop away, by a way no higher than its lowest hop. The film wasn't annealed about it. At +1 it's the ion F⁻ at the chosen O's site, or within 2.5 Å of it. At −1, r²SCAN searched for a form that traps two further electrons on metals, of which one lies within 4.2 Å of that site or of the ion. Where there is none, or the level (+1/−1) lies over the conduction edge, it's a shallow donor as far as this search shows, and any such trap is at most metastable. Its starts had the ion at or beside its site, so that form and level are for an ion that has had no time to diffuse away. Parting into a neutral vacancy and a distant ion is often lower, and is estimated apart, where both were calculated. That adds the vacancy's formation energy to that of the added ion that is its cell's lowest in r²SCAN, with no interaction or barrier. Charge 0 wasn't searched, since all three traps of one electron that we tested gave it to the band in a larger cell. A formation energy has the Fermi level at the same method's conduction edge, counts F from ½F₂ and O from ½O₂ at rest, and has Kumagai and Oba's correction for a charge's images. A level (q/q′) is the Fermi level at which those charges' lowest forms tie. Unless they say otherwise, levels are counted from the same method's conduction edge in the perfect cell, with its atoms at rest, so a positive one is in the band. The valence edge is that cell's highest filled level, and a level under it means that the holes would rather be in the band. Two charges' forms may lie at different places, and what is calculated from both then includes the energy of that move. A site that has no such form, as one that traps nothing, has no value. Two sites that lead to one form count once. The methods share their sites, so they can agree on a difference that is only the sites' scatter. At 30 sites of ten such defects in three compositions, r²SCAN's search was repeated with up to twice the starts and other random shakes. Of their 55 forms, 51 kept their energy within 0.05 eV. The other four differed by 0.3 to 0.5 eV (20 to 35% of r²SCAN's mean gap), two each way, so a search can miss a lower form. The two that fell were among the five traps beside F or Cl, so the level (+1/−1) may well be too high, there by 0.15 eV. In cells four times as large, relaxed again in r²SCAN at the lower cutoff and with no new search, 55 formation energies moved by 0.13 eV, and 39 levels by 0.12 (root mean squares; both about 9% of that gap). Those of charged added O, of two holes and of two trapped electrons moved by up to 0.5. At the same structures, 16 r²SCAN levels differed in VASP by 0.04 eV, and 47 formation energies by 0.08 (root mean squares; 3 and 6% of that gap). From each method's conduction edge, 27 two-electron levels of added O, and of N, F or Cl in an O's place, lay on average 0.60 eV higher in r²SCAN than in the RPA with G₀W₀'s edge, and 0.42 higher in HSE06 (20 and 14% of G₀W₀'s gap). DD-PBE0's and HISS's differed from the RPA's by 2 and 4% of it (root mean squares). No energy or level of this defect in an amorphous film was compared with a measurement, so those and their trends with composition are unchecked. In crystals, the enthalpies of making ZnF₂ and GaF₃ from their metals' oxides and F₂, with O₂ given off, were compared with measured ones, at 298 K and with r²SCAN's harmonic modes. HSE06's were 2.5% off (0.05 eV for each F; a root mean square), within our bar of 0.2 eV, r²SCAN's and DD-PBE0's 3%, and HISS's 6%. In crystalline In₂O₃ and ZnO, r²SCAN's search found no form that traps further electrons. That agrees with measured films of In₂O₃ and (Mg,Zn)O, in which F is a shallow donor, though most of their F gives no carrier. HSE06's gap of amorphous InGaZnO₄ is 21% under measured ones, and DD-PBE0's and HISS's are 8 to 9% over."], "members": [{"member": "5.84 g/cm³, cooled at 10 K/ps", "note": "Over 28 of 32 sites, with a standard error of about 0.08. Hops were searched at 32 sites, which lets a form settle lower.", "r²SCAN": -4.56, "HSE06": -4.58, "DD-PBE0": -5.04, "HISS": -5.32, "HSE06, relaxed": -4.6}, {"member": "5.53 g/cm³, cooled at 10 K/ps", "note": "Over 13 of 16 sites, with a standard error of about 0.12. Hops were searched at 14 sites, which lets a form settle lower.", "r²SCAN": -4.56, "HSE06": -4.62, "DD-PBE0": -5.18, "HISS": -5.37, "HSE06, relaxed": -4.64}, {"member": "5.24 g/cm³, cooled at 10 K/ps", "note": "Over 13 of 16 sites, with a standard error of about 0.16. Hops were searched at 15 sites, which lets a form settle lower.", "r²SCAN": -4.64, "HSE06": -4.7, "DD-PBE0": -5.3, "HISS": -5.35, "HSE06, relaxed": -4.73}, {"member": "4.75 g/cm³, cooled at 10 K/ps", "note": "Over 11 of 16 sites, with a standard error of about 0.15. Those that have it needn't be typical. Hops were searched at 16 sites, which lets a form settle lower.", "r²SCAN": -4.94, "HSE06": -4.99, "DD-PBE0": -5.78, "HISS": -5.68, "HSE06, relaxed": -5.01}], "agreement": {"margin": 0.22, "all methods": {"on_each_member's_sign": {"agree": 4, "disagree": 0}, "on_each_pair's_order": {"agree": 3, "disagree": 0, "too_close_to_tell": 3}}, "HSE06 against r²SCAN": {"on_each_member's_sign": {"agree": 4, "disagree": 0}, "on_each_pair's_order": {"agree": 3, "disagree": 0, "too_close_to_tell": 3}, "mean_difference": -0.0475, "mean_absolute_difference_as_percent_of_the_mean_size": 1.0, "mean_absolute_difference_in_changes_between_members_as_percent_of_their_mean_size": null}, "DD-PBE0 against r²SCAN": {"on_each_member's_sign": {"agree": 4, "disagree": 0}, "on_each_pair's_order": {"agree": 3, "disagree": 0, "too_close_to_tell": 3}, "mean_difference": -0.65, "mean_absolute_difference_as_percent_of_the_mean_size": 13.9, "mean_absolute_difference_in_changes_between_members_as_percent_of_their_mean_size": null}, "HISS against r²SCAN": {"on_each_member's_sign": {"agree": 4, "disagree": 0}, "on_each_pair's_order": {"agree": 3, "disagree": 0, "too_close_to_tell": 3}, "mean_difference": -0.755, "mean_absolute_difference_as_percent_of_the_mean_size": 16.1, "mean_absolute_difference_in_changes_between_members_as_percent_of_their_mean_size": null}, "HSE06, relaxed against r²SCAN": {"on_each_member's_sign": {"agree": 4, "disagree": 0}, "on_each_pair's_order": {"agree": 3, "disagree": 0, "too_close_to_tell": 3}, "mean_difference": -0.07, "mean_absolute_difference_as_percent_of_the_mean_size": 1.5, "mean_absolute_difference_in_changes_between_members_as_percent_of_their_mean_size": null}}}]}